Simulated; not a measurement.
{"formula": "AlVCl6", "space_group": "C2/c", "property": "relaxed structure and formation energy", "method": {"name": "r²SCAN+U+rVV10 (U = 1 eV on V)", "program": "dft", "known_error": "On oxides and halides with a U in our tests, it missed measured formation enthalpies by 0.03 eV per atom and volumes by 2% on average. Its competing phases and elements may have used any of our builds. Put on one zero, their energies agreed within 0.13 meV per atom in nine of ten, but about one magnetic run in fifty ended in another state."}, "notes": ["The hull is built from a list of measured and predicted phases of these elements, in the same method. Most of those were relaxed by a learned potential and then loosely by DFT, which in a few left the potential's cell as it was.", "The energies of the metals with a U, and of O₂, F₂ and Cl₂, each have a shift that is fitted to measured formation enthalpies.", "A label such as Cl1 counts that element's sites, in the structure's order.", "Through its 6 Cl, Al shares edges with 3 V. Through its 6 Cl, V shares edges with 3 Al.", "The formation energy is relative to fcc Al, V's fitted energy and Cl₂'s fitted energy.", "Its gap is called direct or indirect in the zone of the magnetic cell, which is twice as large as the crystal's primitive cell and folds its bands.", "In our tests on five chlorides and bromides, the gap in r²SCAN with a U was up to 1.5 eV too narrow.", "r²SCAN+U+rVV10 can choose the wrong magnetic order, or give one to a crystal that really has none.", "With a U, an order of the d orbitals can distort a crystal far more than it really does."], "caution": "Some of these results are doubtful; see the notes after them.", "values": {"formation_energy_eV_per_atom": -1.634, "energy_above_hull_meV_per_atom": 1, "band_gap_eV": 1.48, "gap_is_direct": false, "least_direct_gap_eV": 1.49, "density_g_per_cm3": 2.67, "volume_Å3_per_atom": 22.6, "magnetic_order": "antiferromagnetic", "kind_of_order_is_decided_in_this_method": true, "net_moment_μB_per_formula_unit": 0.0, "dimensions_of_bonding": 2, "is_polar": false, "nearest_neighbours_Å": {"Al–Cl": 2.32, "V–Cl": 2.36}, "neighbours": {"Al": "6 Cl (4 at 2.32 and 2 at 2.34 Å) [AlCl₆ octahedron, angles 86 to 94°]", "V": "6 Cl (2 at 2.36, 2 at 2.39 and 2 at 2.40 Å) [VCl₆ octahedron, angles 83 to 95°]", "Cl1": "1 Al at 2.32 Å and 1 V at 2.39 Å (Al–Cl–V 95°)", "Cl2": "1 Al at 2.32 Å and 1 V at 2.40 Å (Al–Cl–V 95°)", "Cl3": "1 Al at 2.34 Å and 1 V at 2.36 Å (Al–Cl–V 95°)"}, "shortest_distances_of_other_pairs_Å": {"Al–V": 3.46}, "lowest_mixture_of_other_formulas": [{"formula": "AlCl3", "space_group": "C2/m", "share_of_atoms": 0.5, "formation_energy_eV_per_atom": -1.772, "structure_is_from": "the Materials Project"}, {"formula": "VCl3", "space_group": "P-1", "share_of_atoms": 0.5, "formation_energy_eV_per_atom": -1.498, "structure_is_from": "the Materials Project"}], "energy_above_that_mixture_meV_per_atom": 1}, "structure": {"cell": {"a": 6.025, "b": 10.375, "c": 11.569, "beta": 90.48}, "sites": [["Al", "4e", 0, 0.1664, 0.25], ["V", "4e", 0, 0.502, 0.25], ["Cl", "8f", 0.1396, 0.3292, 0.3669], ["Cl", "8f", 0.172, 0.0131, 0.3654], ["Cl", "8f", 0.1853, 0.344, 0.8661]], "relaxed_in": "r²SCAN+U+rVV10 (U = 1 eV on V)", "before_relaxation": {"source": "a guess, made by putting other elements into another crystal's structure, and relaxing or resizing it with learned potentials", "space_group": "P-31c", "cell": {"a": 6.041, "c": 12.438}, "sites": [["Al", "2c", "1/3", "2/3", 0.25], ["V", "2a", 0, 0, 0.25], ["Cl", "12i", 0.0286, 0.3406, 0.1428]]}}, "notes_on_the_results": {"notes": ["DFT reaches this structure both by itself and after a learned potential has taken the relaxation's first steps. No distortion of lower symmetry was looked for, except any that an order of spins or orbitals brings, so the crystal may be unstable against one.", "The lowest orders that were compared lie within 1 meV per magnetic atom of each other, so in this method the crystal would order only below about 10 K, if at all, unless other pairs of spins couple more strongly.", "The crystal's relaxation began in space group P-31c with 16 atoms in the primitive cell, and didn't keep that symmetry.", "The strongest bonds, judged by their lengths, form layers, and the shortest contact between those is Cl–Cl at 3.66 Å.", "Another structure of this formula, one built by analogy with a form of HfVCl₆, in space group P-31c, is level with the crystal, and has nearly the same volume.", "Occupations of the d shells' natural orbitals, out of 1 for each spin, with U = 1 eV on V: V, majority 0.99 × 2, 0.30, 0.28, 0.14 and minority 0.24, 0.23, 0.09, 0.07, 0.06.", "The electrons with a U may settle in several states, and this is the lowest that a search found in this cell. The orbitals with a U have less symmetry than the starting structure, and the atoms were free to follow."]}, "run_times": {"relaxation_and_ground_state": ["The learned potential PET-OMat, first guess at the structure, which DFT may not use (16 atoms): 8 s on 4 vCPUs (AMD EPYC).", "r²SCAN+U+rVV10 single point, 2 runs (16 atoms, 32 k-points, spin-polarised): 66 to 72 s each on 4 vCPUs (Intel Xeon).", "r²SCAN+U+rVV10 search for the lowest filling of the orbitals, 4 runs (16 atoms, spin-polarised, light settings): from 5.2 min (9 k-points) to 9.0 min (12 k-points) on 4 vCPUs (Intel Xeon), summing to 30 min.", "r²SCAN+U+rVV10 search for the lowest filling of the orbitals (32 atoms, 4 k-points, spin-polarised, light settings): 29 s on 16 vCPUs (Intel Xeon).", "r²SCAN+U+rVV10 single point, 11 runs (16 atoms, 32 k-points): from 18 s (light settings) to 68 s (spin-polarised) on 4 vCPUs (Intel Xeon), summing to 9.0 min.", "r²SCAN+U+rVV10 single point, 26 runs (spin-polarised): from 4 s (16 atoms, 30 k-points) to 77 s (32 atoms, 54 k-points, light settings) on 16 vCPUs, summing to 7.4 min.", "r²SCAN+U+rVV10 relaxation, 11 runs (spin-polarised): from 15 s (16 atoms, 16 k-points, 3 steps) to 80 s (32 atoms, 16 k-points, 7 steps) on 16 vCPUs, summing to 6.7 min.", "r²SCAN+U+rVV10 single point with band energies, 3 runs (32 atoms, 64 k-points, spin-polarised): from 36 s (bands at 30 k-points) to 44 s (bands at 63 k-points) on 16 vCPUs (AMD EPYC), summing to 1.9 min.", "Together these used 7.2 vCPU-hours."]}}